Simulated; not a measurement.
{"formula": "V3Si2O8", "space_group": "Pc", "property": "altermagnetism and spin splitting", "method": {"name": "r²SCAN+U (U = 1 eV on V)", "program": "dft", "known_error": "Its classing of a given order agreed with a second analysis for all 137 antiferromagnets in our tests, and r²SCAN overstated the largest splitting by 40% in the one metal that we set against photoemission (Yang et al., arXiv:2405.12575)."}, "notes": ["A mean splitting is over a k-mesh with points where symmetry allows no splitting, which in our tests made it typically 5% too low, and can hide most of a small one.", "The search can miss an order that alternates from cell to cell, which would be no altermagnet. In our tests on 166 altermagnets that such a search had put below all other sorts of order, a missed one cut that lead by over 25% in a quarter of them, and lay below the altermagnet in two.", "The remaining notes are on the crystal's structure and ground state.", "In our tests on oxides, the gap in r²SCAN with a U missed measured ones by 0.5 eV on average, and was about as often too wide as too narrow.", "r²SCAN+U can choose the wrong magnetic order, or give one to a crystal that really has none.", "With a U, an order of the d orbitals can distort a crystal far more than it really does."], "structure": {"cell": {"a": 6.258, "b": 8.033, "c": 5.877, "beta": 117.11}, "sites": [["V", "2a", 0, 0.0003, 0], ["V", "2a", 0.2698, 0.2537, 0.3781], ["V", "2a", 0.5235, 0.4975, 0.2573], ["Si", "2a", 0.012, 0.3614, 0.7508], ["Si", "2a", 0.5136, 0.135, 0.0011], ["O", "2a", 0.0246, 0.2456, 0.5284], ["O", "2a", 0.0277, 0.2455, 0.9855], ["O", "2a", 0.2493, 0.4912, 0.867], ["O", "2a", 0.275, 0.0038, 0.8875], ["O", "2a", 0.5043, 0.2501, 0.7708], ["O", "2a", 0.5088, 0.2478, 0.228], ["O", "2a", 0.7586, 0.022, 0.1228], ["O", "2a", 0.7694, 0.4737, 0.6337]], "relaxed_in": "r²SCAN+U (U = 1 eV on V)", "starting_structure": "a calculated one from the Alexandria database"}, "values": {"is_altermagnet": true, "largest_spin_moment_within_a_sphere_μB": 1.94, "wave_type": "d", "mean_splitting_in_the_top_1_eV_of_filled_states_eV": 0.009, "mean_splitting_in_the_bottom_1_eV_of_empty_states_eV": 0.006, "largest_splitting_in_those_filled_states_eV": 0.06, "is_clearly_below_other_sorts_of_order": true, "best_other_order_less_best_altermagnet_meV_per_magnetic_atom": 1.6}, "ground_state": {"method": "r²SCAN+U", "program": "dft", "energy_above_hull_meV_per_atom": 26, "magnetic_order": "antiferromagnetic"}, "notes_on_the_results": {"notes": ["In the calculated order, spins are parallel out to 2.81 Å, and opposed in all of the V2–V3 pairs at 2.87 Å and in all of the V1–V2 pairs at 2.92 Å. An element's sites are numbered as they come in the structure. The real crystal's pattern can be another.", "It is an altermagnet, of d-wave type. No translation or inversion takes one spin's atoms to the other's, but a glide reflection does. So the two spins' bands are split, with a sign that changes across two surfaces through Γ. Of the orders that were searched, the best that isn't an altermagnet lies 1.6 meV per V higher. That compares the best order of each sort on the structure and k-points of the search's rougher runs, and so leaves out what each gains by relaxing.", "The splittings leave out spin–orbit coupling, and are between each band and the same band of the other spin at its k-point. The largest splitting found in the top 1 eV of the filled states is 0.060 eV, between −0.89 and −0.83 eV from the valence top, at a point near k = (0.14, 0.3, 0.3). Bands are paired in order of energy, which understates a splitting where they cross. Here k is in the reciprocal axes of the conventional cell.", "Its class and wave type belong to the distorted crystal, and can be others in space group Cmce, with which the relaxation began.", "The remaining notes are on the crystal's structure and ground state.", "The crystal's relaxation began in space group Cmce with 26 atoms in the primitive cell, and didn't keep that symmetry."]}}